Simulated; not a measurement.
{"material": "amorphous B₅₃Ca₂₀Si₁₈Al₉ oxide", "family": "silicate glasses and oxynitrides", "design": {"base": "B", "second": "Al", "second_percent": 9, "third": "Si", "third_percent": 18, "fourth": "Ca", "fourth_percent": 20, "nitrogen": 0}, "nominal_atomic_percent": {"Al": 3.61, "B": 21.29, "Ca": 8.03, "O": 59.84, "Si": 7.23}, "method": "One cell of this glass, which learned potentials quenched from the melt and DFT then relaxed. One cell's values scatter about the glass's. Springs kept the hot anions from pairing. So fast a quench leaves more disorder than a real glass has, and the composition may really crystallise or unmix. VASP then calculated the cells in r²SCAN+rVV10 at one k-point, without spin. A cell counts as relaxed if no force is over 0.15 eV/Å. A learned potential proposes how the ions follow a strain or a field, and directions in which it slides are pinned. That can leave one cell's modulus a fifth too high. The moduli are Voigt's averages, an upper bound. Neighbours are counted within 1.32 times the cation's usual distance to its three nearest anions, and their means are over the cations. The mean bond length averages each kind of bond's median. The formation energy is from the elements' crystals and molecules, whose runs had their own cutoff and k-meshes, with no correction. The electrons' responses are plain r²SCAN's. The spectrum is of independent electrons on a finer mesh, with the empty bands raised by HSE06's shift. Tauc's line is fitted where α is 30,000 to 200,000 per cm, and no gap is given where it ends well below the cells' lowest transitions. The index is at 633 nm, from ε∞ in a finite field, with that spectrum's dispersion.", "check_against_measurements": {"summary": "Against measurements on dense films and bulk glasses of oxides and oxynitrides, this method's mean error, and its root-mean-square error in a change, were: density 1% low and 5% (45 cases); Young's modulus 18% low and 21% (29 cases); index 1% high and 3% (34 cases); dielectric constant κ 3% low and 37% (76 cases); Tauc gap 13% low and 23% (31 cases, and 1 with no value). Over amorphous materials of all sorts, they were 1% high and 2% for 50 bond lengths, and 1% high and 13% for 53 coordination numbers. No formation energy or thermal conductivity was compared.", "properties": {"density": {"bar": "met", "least_change_taken_as_resolved": "12%"}, "Young's modulus": {"bar": "missed, with an error in a change of 21% (23% among films), against a bar of 11% and 64% for predicting no change", "least_change_taken_as_resolved": "26%"}, "refractive index": {"bar": "missed, with an error in a change of 4.1% among films, against a bar of 3.5% and 19% for predicting no change", "least_change_taken_as_resolved": "7%"}, "dielectric constant κ": {"bar": "missed, with an error in a change of 37% (45% among films), against a bar of 15% and 90% for predicting no change", "least_change_taken_as_resolved": "57%"}, "Tauc gap": {"bar": "missed, with an error in a change of 23%, against a bar of 9% and 39% for predicting no change", "least_change_taken_as_resolved": "26%"}, "mean bond length": {"bar": "missed, with an error in a change of 2.7% among films, against a bar of 2% and 22% for predicting no change", "least_change_taken_as_resolved": "4%"}, "mean coordination number": {"bar": "missed, with an error in a change of 13% (15% among films), against a bar of 10% and 69% for predicting no change", "least_change_taken_as_resolved": "17%"}}}, "atoms_in_the_cell": {"Al": 4, "B": 20, "Ca": 8, "O": 58, "Si": 7}, "density_g_per_cm3": 2.544, "youngs_modulus_gpa": 67.012, "mean_coordination": 4.026, "mean_bond_length_angstrom": 1.798, "formation_energy_ev_per_atom": -2.884, "static_dielectric_constant": 6.404, "refractive_index": 1.594, "tauc_gap_ev": 7.063, "bulk_modulus_gpa": 53.923, "shear_modulus_gpa": 25.916, "electronic_dielectric_constant": 2.506, "hse06_gap_between_levels_at_gamma_ev": 6.484, "failures": [], "structure_from_the_learned_potential": {"cubic_cell_side_angstrom": 10.497, "positions_angstrom": {"Al": [[6.995, 3.518, 2.564], [1.174, 2.459, 1.324], [5.44, 0.829, 3.107], [2.633, 2.039, 4.1]], "B": [[9.865, 6.4, 2.615], [8.232, 2.771, 4.993], [6.284, 6.525, 9.046], [0.979, 5.903, 8.839], [7.113, 2.024, 7.307], [8.069, 10.287, 3.048], [2.814, 1.113, 10.155], [1.328, 5.191, 0.619], [9.073, 8.305, 3.768], [7.096, 8.006, 2.793], [3.685, 9.781, 1.228], [3.084, 7.236, 4.461], [5.545, 6.116, 2.077], [4.237, 0.491, 8.403], [9.873, 4.384, 6.96], [2.005, 8.73, 6.288], [5.321, 8.79, 9.001], [0.197, 5.062, 4.611], [5.224, 8.228, 5.356], [2.811, 4.735, 4.401]], "Ca": [[8.801, 4.912, 10.161], [4.092, 3.657, 1.375], [3.941, 6.272, 6.98], [0.5, 0.381, 8.712], [8.042, 10.087, 6.003], [8.531, 8.275, 0.224], [2.513, 3.463, 8.323], [7.771, 6.16, 6.246]], "O": [[5.688, 2.38, 2.38], [8.946, 4.714, 7.832], [7.339, 6.632, 9.828], [6.968, 0.298, 3.783], [4.502, 1.006, 7.09], [2.436, 2.351, 0.052], [5.218, 7.426, 8.938], [7.564, 2.1, 6.03], [9.574, 2.513, 4.851], [7.762, 0.998, 10.39], [6.156, 5.489, 8.127], [2.349, 7.298, 3.235], [1.48, 4.708, 4.786], [4.316, 9.519, 8.481], [10.127, 5.302, 3.394], [4.194, 5.994, 1.778], [10.467, 6.815, 8.709], [4.621, 3.952, 9.705], [4.217, 8.136, 4.44], [4.293, 4.029, 7.124], [10.267, 1.852, 0.38], [8.796, 0.715, 2.248], [2.854, 0.961, 8.77], [7.244, 0.758, 7.868], [6.499, 9.354, 9.514], [9.869, 5.11, 5.736], [2.06, 5.722, 8.117], [7.571, 3.615, 4.203], [4.652, 10.32, 1.951], [10.104, 7.652, 3.24], [4.138, 0.975, 4.439], [1.863, 6.44, 0.767], [7.823, 7.589, 3.901], [2.813, 0.023, 0.438], [9.387, 6.365, 1.37], [6.04, 7.372, 2.262], [1.653, 1.861, 5.515], [9.058, 9.643, 4.011], [0.261, 3.298, 7.112], [5.508, 9.566, 5.742], [8.987, 8.026, 6.744], [1.805, 1.656, 2.667], [1.048, 8.836, 7.289], [8.226, 3.188, 1.311], [3.371, 3.63, 3.858], [0.713, 4.929, 9.884], [9.683, 9.202, 9.046], [10.032, 0.773, 6.794], [6.272, 5.002, 2.043], [5.139, 1.067, 9.427], [3.496, 8.435, 1.098], [6.642, 3.013, 8.081], [3.561, 5.842, 4.683], [5.83, 7.232, 5.99], [2.22, 7.55, 5.66], [1.455, 4.203, 1.514], [2.776, 9.836, 6.065], [7.574, 9.13, 2.149]], "Si": [[0.146, 2.015, 6.006], [2.961, 7.1, 1.778], [10.124, 8.184, 7.859], [8.757, 1.686, 0.995], [5.37, 4.026, 8.306], [6.638, 0.494, 9.38], [4.199, 0.062, 5.822]]}}, "structure_relaxed_by_dft": {"cubic_cell_side_angstrom": 10.492, "positions_angstrom": {"Al": [[6.99, 3.514, 2.545], [1.171, 2.454, 1.329], [5.447, 0.83, 3.102], [2.639, 2.024, 4.092]], "B": [[9.857, 6.396, 2.609], [8.233, 2.759, 4.977], [6.257, 6.52, 9.053], [0.968, 5.897, 8.836], [7.116, 2.023, 7.302], [8.085, 10.295, 3.061], [2.828, 1.135, 10.15], [1.298, 5.189, 0.629], [9.086, 8.309, 3.785], [7.104, 8.011, 2.801], [3.699, 9.778, 1.232], [3.09, 7.227, 4.462], [5.551, 6.118, 2.058], [4.226, 0.496, 8.396], [9.859, 4.375, 6.963], [2.012, 8.734, 6.282], [5.288, 8.778, 9.0], [0.195, 5.057, 4.613], [5.229, 8.226, 5.361], [2.816, 4.729, 4.405]], "Ca": [[8.765, 4.905, 10.152], [4.1, 3.665, 1.373], [3.93, 6.263, 6.988], [0.482, 0.404, 8.719], [8.037, 10.083, 6.007], [8.506, 8.278, 0.21], [2.501, 3.452, 8.298], [7.765, 6.163, 6.238]], "O": [[5.688, 2.374, 2.356], [8.936, 4.709, 7.841], [7.309, 6.627, 9.841], [6.977, 0.314, 3.79], [4.508, 1.013, 7.085], [2.432, 2.371, 0.053], [5.179, 7.411, 8.955], [7.569, 2.103, 6.028], [9.583, 2.51, 4.845], [7.767, 0.961, 10.397], [6.145, 5.49, 8.121], [2.353, 7.279, 3.234], [1.483, 4.718, 4.788], [4.289, 9.514, 8.478], [10.117, 5.303, 3.397], [4.197, 6.001, 1.761], [10.462, 6.823, 8.696], [4.632, 3.956, 9.703], [4.226, 8.127, 4.439], [4.279, 4.022, 7.119], [10.271, 1.833, 0.376], [8.815, 0.734, 2.268], [2.85, 0.981, 8.759], [7.248, 0.757, 7.874], [6.477, 9.336, 9.503], [9.861, 5.102, 5.741], [2.051, 5.703, 8.115], [7.573, 3.597, 4.176], [4.677, 10.291, 1.962], [10.1, 7.648, 3.233], [4.145, 0.979, 4.427], [1.852, 6.434, 0.77], [7.824, 7.598, 3.922], [2.849, 0.048, 0.44], [9.375, 6.361, 1.361], [6.057, 7.366, 2.264], [1.67, 1.871, 5.515], [9.069, 9.647, 4.03], [0.248, 3.281, 7.112], [5.512, 9.568, 5.736], [8.983, 8.023, 6.734], [1.811, 1.638, 2.661], [1.05, 8.846, 7.282], [8.214, 3.181, 1.286], [3.363, 3.622, 3.848], [0.686, 4.931, 9.882], [9.674, 9.208, 9.035], [10.031, 0.756, 6.781], [6.27, 4.995, 2.017], [5.137, 1.065, 9.432], [3.474, 8.436, 1.088], [6.639, 3.014, 8.073], [3.575, 5.833, 4.691], [5.829, 7.237, 6.016], [2.227, 7.546, 5.663], [1.415, 4.199, 1.523], [2.781, 9.84, 6.043], [7.596, 9.132, 2.155]], "Si": [[0.155, 2.001, 5.998], [2.956, 7.097, 1.77], [10.124, 8.192, 7.848], [8.758, 1.677, 0.994], [5.37, 4.021, 8.294], [6.635, 0.483, 9.38], [4.203, 0.074, 5.813]]}}, "run_times": ["melt and quench on the learned potential PET-MAD-S 1.6 (with VASP's single points, to correct its pressure), 6 runs (97 to 102 atoms): 7,643 to 9,325 s each on 4 vCPUs (AMD EPYC).", "r²SCAN+rVV10 relaxation in VASP, 6 runs (97 to 102 atoms): 297 to 2,097 s each on 16 vCPUs (AMD EPYC, Intel Xeon).", "r²SCAN response to a field in VASP, 4 runs (97 to 102 atoms): 864 to 1,399 s each on 16 vCPUs (AMD EPYC, Intel Xeon).", "r²SCAN+rVV10 force constants in VASP, 4 runs (97 to 102 atoms): 444 to 633 s each on 16 vCPUs (AMD EPYC, Intel Xeon).", "r²SCAN+rVV10 elastic constants in VASP, 6 runs (97 to 102 atoms): 593 to 1,195 s each on 16 vCPUs (AMD EPYC, Intel Xeon).", "HSE06 levels in VASP, 4 runs (97 to 102 atoms): 89 to 189 s each on 16 vCPUs (AMD EPYC, Intel Xeon).", "r²SCAN optical spectrum in VASP, 4 runs (97 to 102 atoms): 472 to 707 s each on 16 vCPUs (AMD EPYC)."]}